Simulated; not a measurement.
{"formula": "CrZrSnO6", "space_group": "P4_2nm", "property": "refractive index and optical absorption", "method": {"name": "r²SCAN+U by independent particles, moved to HSE06's gap, without excitons, local fields, phonons or spin–orbit coupling", "program": "dft", "known_error": "We have no test on magnets, and in our tests on 54 other crystals with direct gaps over 1.2 eV, it missed the refractive index measured below the gap by 3% on average."}, "notes": ["The onsets share the error of HSE06's gap. In our tests on 44 magnetic insulators of 3d metals, HSE06 missed the measured gap, mostly an edge of absorption, by 0.7 eV on average, and was usually too wide.", "The remaining notes are on the crystal's structure and ground state.", "r²SCAN+U can choose the wrong magnetic order, or give one to a crystal that really has none."], "caution": "Some of these results are doubtful; see the notes after them.", "structure": {"cell": {"a": 4.687, "c": 9.4}, "sites": [["Cr", "2a", 0, 0, 0], ["Zr", "2a", 0, 0, 0.3301], ["Sn", "2a", 0, 0, 0.6668], ["O", "4c", 0.1878, 0.1878, 0.8427], ["O", "4c", 0.1925, 0.1925, 0.1573], ["O", "4c", 0.2126, 0.2126, 0.5017]], "relaxed_in": "r²SCAN+U (U = 1 eV on Cr)", "starting_structure": "a calculated one from the Alexandria database"}, "values": {"refractive_index_at_long_wavelengths": 2.27, "electronic_permittivity": 5.16, "refractive_index_at_589_nm": 2.49, "refractive_index_at_589_nm_by_polarisation": {"across c": 2.51, "along c": 2.46}, "birefringence_at_long_wavelengths": 0.004, "birefringence_at_589_nm": 0.052, "abbe_number": null, "onset_of_direct_absorption_at_1_per_μm_eV": 2.34, "onset_above_band_gap_eV": 0.13, "onset_of_direct_absorption_at_10_per_μm_eV": 2.39, "direct_absorption_at_589_nm_per_μm": 0, "efficiency_of_an_ideal_solar_cell_0.5_μm_thick_by_direct_absorption_percent": 14.6}, "ground_state": {"method": "r²SCAN+U", "program": "dft", "energy_above_hull_meV_per_atom": 109, "magnetic_order": "antiferromagnetic"}, "notes_on_the_results": {"notes": ["Every transition is moved up by 1.29 eV, which makes the least direct gap 2.32 eV, as in HSE06. The band gap in HSE06 is 2.21 eV, and without phonons nothing is absorbed between the two.", "The transition across r²SCAN+U's least direct gap is forbidden or nearly so: its Kane energy 2|p|²/m is under 0.01 eV. No transition at that point up to 3.0 eV higher has a mean Kane energy of 1 eV. But absorption is strong just above that gap, so the transition across the least direct gap doesn't describe the edge.", "The polarisations' onsets lie close together: their spread, from where one reaches 1 per μm to where all do, is 0.01 eV.", "Up to 9 eV, the mean ε₂, smoothed, has peaks of 4.6 at 3.1 eV and 6.9 at 7.7 eV.", "The mean index rises by 0.1040 from 656 to 486 nm, for an Abbe number of 14.4, which doesn't count, since the crystal absorbs at or near those wavelengths.", "Sunlight (AM1.5G) offers 10.5 mA/cm² above the band gap of 2.21 eV, of which a film 500 nm thick on a mirror, with no reflection at its front, absorbs 8.3 by direct transitions. With only the radiative loss of a perfect absorber with that gap, a film's efficiency would be 14.6%. That is as uncertain as the absorption near the edge.", "The shift exceeds the gap that it corrects, so the strength of the absorption near the edge is uncertain. Where that absorption is strong, the index is uncertain too, even at long wavelengths. In a magnet one shift for all transitions is crude, and those within an ion's own shell, which colour many such crystals, are missing.", "The remaining notes are on the crystal's structure and ground state.", "In our tests on oxides of tetravalent or pentavalent Cr, so narrow a gap in r²SCAN with a U was typically a quarter of HSE06's. So it may be several times too narrow, though the only one that we could set against measurement was too wide."]}, "run_times": {"this_property": ["HSE06 single point with band energies (36 atoms, 32 k-points, bands at 5 k-points, spin-polarised): 2.5 min on 32 vCPUs (AMD EPYC).", "r²SCAN+U single point with independent-particle optics, 2 runs (36 atoms, 100 k-points, spin-polarised): 1.8 min (1 k-point for the optics, 85 empty bands) and 21 min (135 empty bands) on 16 vCPUs (AMD EPYC).", "Together these used 7.3 vCPU-hours."]}}